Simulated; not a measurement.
{"film": "amorphous InGaZnO₄ (cooled at 270 K/ps)", "defect": "an oxygen vacancy", "method": "Plane-wave PAW DFT in VASP 6.6.1, with the potentials In_d, Ga_d_GW, Zn, O and H, at 450 eV, in a periodic amorphous cell of about 72 metal atoms, made self-consistent at the one k-point (¼, ¼, ¼). Each run begins with a rough one in PBEsol, which in a charged cell gives a BRMIX warning, as it starts from neutral atoms. Every run is a single point at a structure that r²SCAN relaxed in our DFT code, in a cell that a learned potential had quenched. A defect's structure is a minimum from a search about one site. It needn't be the lowest there, nor its charge the stable one. The cell has one defect for about 100 O, and a uniform background cancels any charge. Its O are matched to the perfect film's by the least movement, which also names any vacant site, and a distance from the defect is from the nearest of that site and its H. r²SCAN and LAK are meta-GGAs, and HSE06 is a screened hybrid. A quadrupole coupling, as NMR sees it, is C_Q = eQV_zz/h, where V_zz is the largest principal value in size of the electric field gradient at the nucleus, with the atoms at rest and no spin. η is that tensor's asymmetry, from 0 to 1, and near 1 the sign of C_Q means little. Q is 2.85783 for ²H, −25.58 for ¹⁷O, 772 for ¹¹⁵In, 107 for ⁷¹Ga and 122 for ⁶⁷Zn, in mb (Pyykkö, Mol. Phys. 116, 1328, 2018), the last good to 8%. The cores are frozen, so their polarisation is left out. The atoms described are any H, any hydroxyl's O, the nearest metal to any H on metal and, where electrons are trapped, the nearby metal or pair of metals whose spheres gain most s electrons in r²SCAN. Beside an H, those must also match the metals that hold the electrons in our DFT code. If that leaves no O or no metal, the most changed one is added, which is that within 4 Å whose 1s level the defect moves most, up or down. In, Ga and Zn count as bonded to O within 2.65, 2.35 and 2.5 Å, and to H within 2.45, 2.2 and 2.25, and H to O within 1.3.", "film's_making": "The film is modelled by 8 cubic, periodic and stoichiometric cells of 168 atoms, with no surface and no hydrogen of their own. A learned potential cooled each from a melt, at 270 K/ps from 1,900 to 700 K, at no pressure. r²SCAN relaxed the cells to zero pressure, though a cube keeps a shear stress of about 1 GPa, and aged them: it put a vacancy (neutral, and +2) or a proton at each O, or a hydride beside each metal atom, relaxed, undid that and relaxed again, and kept any form that was over 0.04 eV lower with no O–O or metal–metal bond. A wider search can still find lower ones. A sputtered or ALD film isn't made so, and its structure may differ.", "known_errors": "Against PySCF's r²SCAN with all electrons in 11 small molecules, the gradients at In, Ga and Zn were on average 10 to 12% too small with the usual potentials, and 2 to 4% with semicore ones, which free the next s and p shells. With either they were about 4% too small at O, and 3% too large at H. In four cells of amorphous InGaZnO₄, semicore potentials raised In's by 10%, Ga's by 9% and Zn's by 4%. No value here is corrected for that. In five defects' cells with the usual potentials, a cutoff of 600 eV or four k-points moved an element's in r²SCAN by under 1% on average. No larger cell was tried, and no second code has repeated a film.", "lab_check": "Against seven measured couplings of Zn, Ga and O in crystalline oxides and hydroxides, r²SCAN's median miss was 20%, which misses our bar of 15%, LAK's 20% and HSE06's 18%. r²SCAN's were 20 to 26% too small at three Ga, 43% at the one Zn, and up to 17% too large at three O. With semicore potentials, which we tried afterwards, its median miss was 18%. We found none at In or H, or in a film.", "series": "Quadrupole couplings: oxygen vacancies in amorphous InGaZnO₄ (cooled at 270 K/ps)", "cell": {"name": "cell 6, site 100", "atoms_with_no_defect": "In24 Ga24 Zn24 O96", "side_Å": 12.91, "film's_density_g/cm³": 5.75}, "charge": "+2", "metals_about_the_vacant_site_in_the_perfect_film": "In2Zn2", "atoms_within_4_Å_of_the_defect_or_described_below,_by_their_numbers_in_this_cell,_xyz_in_Å": "the vacant site: 0.00 0.00 0.00; O 163: -0.07 -1.35 1.77; In 7: 2.14 -0.14 -0.98; Zn 55: -1.28 0.04 1.98; In 3: -0.14 -2.37 -0.06; O 136: -2.35 0.27 0.36; O 121: 0.89 1.83 -1.38; Zn 64: -0.29 2.52 0.16; O 97: 2.48 0.70 0.88; O 154: -1.71 -1.80 -1.24; O 146: 2.03 -1.95 0.29; O 108: 0.82 -0.57 -2.71; O 93: -0.40 1.91 2.14; Zn 68: 1.46 1.40 2.42; Ga 37: -3.27 -1.10 -0.53; In 17: 1.83 -1.68 2.48; Zn 50: -1.99 -0.75 -2.88; Ga 25: -3.17 1.88 0.48; In 9: 0.41 1.42 -3.48; O 109: -2.11 3.25 -0.13; O 91: 0.67 -3.45 -1.70", "nuclei": [{"nucleus": "¹⁷O of atom 93", "is": "the most changed O within 4 Å", "neighbours_(and_how_many_O_each_metal_has)": "Ga at 1.92 Å (4 O), Zn at 1.96 Å (4 O), Zn at 2.07 Å (4 O), Zn at 2.08 Å (4 O)", "from_the_defect_Å": 2.9, "in_the_perfect_film": "Ga at 1.87 Å (4 O), Zn at 1.95 Å (4 O), Zn at 2.01 Å (5 O), Zn at 2.43 Å (5 O)", "moved_from_there_Å": 0.07, "in_the_perfect_film_in_r²SCAN": {"C_Q_MHz": -3.46, "η": 0.59}, "C_Q_MHz": {"r²SCAN": -3.17, "LAK": -3.04, "HSE06": -3.29}, "η": {"r²SCAN": 0.53, "LAK": 0.56, "HSE06": 0.5}}, {"nucleus": "⁶⁷Zn of atom 64", "is": "the most changed metal within 4 Å", "neighbours": "O at 1.97, 2.01, 2.06 and 2.08 Å; nearest metal Ga at 2.84 Å", "from_the_defect_Å": 2.54, "in_the_perfect_film": "O at 2.00, 2.03, 2.06, 2.19 and 2.43 Å; nearest metal Zn at 2.92 Å", "moved_from_there_Å": 0.63, "in_the_perfect_film_in_r²SCAN": {"C_Q_MHz": 21.2, "η": 0.8}, "C_Q_MHz": {"r²SCAN": -15.0, "LAK": -15.3, "HSE06": -15.4}, "η": {"r²SCAN": 0.79, "LAK": 0.8, "HSE06": 0.76}}], "other_atoms_within_4_Å": {"columns": "the atom (and its neighbours), its distance from the defect in Å, C_Q in MHz in the perfect film in r²SCAN, the same here in r²SCAN, LAK and HSE06, and η here in r²SCAN", "rows": ["O 163 (In2Zn, was In2Zn2) 2.23 -2.41 4.55 4.14 4.85 0.49", "In 7 (5 O, was 6 O) 2.36 -238 -289 -286 -307 0.48", "Zn 55 (4 O, was 5 O) 2.36 -6.1 20.2 20.6 20.7 0.39", "In 3 (5 O, was 6 O) 2.37 147 -189 187 202 1.00", "O 136 (Ga2Zn) 2.39 5.26 4.55 4.19 4.72 0.18", "O 121 (In2GaZn) 2.46 -1.54 -1.32 -1.38 1.31 0.93", "O 97 (InGaZn) 2.72 5.50 4.66 4.31 4.87 0.39", "O 154 (InGaZn) 2.78 4.36 5.26 4.90 5.44 0.26", "O 146 (In3Zn) 2.83 2.39 -2.74 -2.69 -2.81 0.54", "O 108 (In3Zn) 2.89 2.37 3.57 3.36 3.74 0.68", "Zn 68 (4 O) 3.15 8.2 13.7 14.0 13.8 0.50", "Ga 37 (4 O) 3.49 18.9 21.7 21.7 22.5 0.65", "In 17 (5 O) 3.51 -283 -327 -323 -346 0.81", "Zn 50 (4 O) 3.58 28.4 -22.9 -23.2 -23.8 0.95", "Ga 25 (4 O) 3.72 14.4 18.4 18.4 19.2 0.40", "In 9 (5 O) 3.78 354 335 332 352 0.53", "O 109 (Ga2Zn2) 3.88 2.97 2.70 2.54 2.80 0.41", "O 91 (In2Ga) 3.90 6.02 5.53 5.16 5.78 0.40"]}, "run_times": ["r²SCAN ground state, with core levels and field gradients, in VASP, 2 runs (167 to 168 atoms): 670 to 866 s each on 16 vCPUs (AMD EPYC, Intel Xeon).", "LAK ground state, with core levels and field gradients, in VASP (167 atoms): 957 s on 16 vCPUs (AMD EPYC).", "HSE06 ground state, with core levels and field gradients, in VASP (167 atoms): 3,706 s on 16 vCPUs (AMD EPYC)."]}